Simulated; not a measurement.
{"series": "Sc(Me-amd)3* → Sc(Me-amd)2* + Me-amd* (Me-amd is N,N'-dimethylacetamidinate, C4H9N2) on Al₃Sc(111)", "what_changes": "the layer that covers the face", "about": "These values are gathered from the members' own records, and the series may have further members that aren't given here. A pair of members is compared in the methods that have both. The methods disagree on it if two put it in opposite orders, each by more than any stated margin, and it's otherwise too close to tell if one is within that margin. Signs are counted likewise. A percentage is null where the mean size is within the margin. Agreement between methods doesn't show that they're right.", "quantities": [{"quantity": "the top above the free molecule, in eV", "methods_and_checks": ["Plane-wave PAW DFT. rev-vdW-DF2 made the structures and vibrations, from starts that learned potentials proposed, and r²SCAN+rVV10, optB88-vdW and RPBE are single points on those structures. optB88-vdW is close kin to rev-vdW-DF2, so their agreement shows little. RPBE has no dispersion, so it binds large fragments too weakly, to the slab and to each other. A star marks what is adsorbed. Energies are electronic, with no zero-point energy unless they say so. PET-MAD ran with D3 dispersion. A covered cell keeps its whole layer, and no barrier to getting through that is counted. Against 15 barriers of small molecules on Ru, Rh, Ir and NiAl, derived from measurements (three are those of functionals that match molecular beams, one of them RPBE), the mean absolute error was 0.41 eV (46% of the mean size) in rev-vdW-DF2, 0.50 (55%) in r²SCAN+rVV10, 0.35 (39%) in optB88-vdW and 0.16 (18%) in RPBE. On average rev-vdW-DF2 put the 7 from the gas 0.56 eV (77%) too low, the 5 splittings on the surface 0.29 eV (31%) too low and the 3 recombinations 0.28 eV (22%) too high. In rev-vdW-DF2, 29 differences between them of over 0.2 eV (0.87 on average) were 58% off, and 86% had the right sign. So rev-vdW-DF2 missed our pass mark (0.2 eV and 25%, with differences under 50% off and 85% right in sign). RPBE met it. Trends between faces are barely tested. No measured case had a halogen, a precursor or a large ligand, or was on Mo or a silicide. That check is of clean faces. Among spectators only two values were checked, water's binding among O on Ru and CO's barrier to burning among O on Rh (with 0.44 of a layer, against the measured 0.5), and the mean absolute error was 0.18 eV (20% of the mean size) in rev-vdW-DF2, 0.33 (37%) in r²SCAN+rVV10, 0.18 (21%) in optB88-vdW and 0.27 (30%) in RPBE. These are too few for a pass."], "members": [{"member": "none", "rev-vdW-DF2": -2.43, "r²SCAN+rVV10": -2.52, "optB88-vdW": -2.61, "RPBE": 0.38}, {"member": "Me-amd*, 4 in the cell, or 2.0 a nm² (Me-amd is N,N'-dimethylacetamidinate, C4H9N2)", "note": "Its own record lists doubts. ", "r²SCAN+rVV10": 0.32, "optB88-vdW": -0.18, "RPBE": 3.64}, {"member": "CH3CH(CH2)CH3*, 5 in the cell, or 2.5 a nm² (CH3CH(CH2)CH3 is isobutyl, C4H9)", "r²SCAN+rVV10": -0.82, "optB88-vdW": -1.18, "RPBE": 3.51}, {"member": "C2H5*, 7 in the cell, or 3.4 a nm²", "note": "Its own record lists doubts.", "rev-vdW-DF2": -0.92, "r²SCAN+rVV10": -0.93, "optB88-vdW": -1.31, "RPBE": 3.18}, {"member": "CH3*, 14 in the cell, or 6.9 a nm²", "note": "On the lowest proposed path DFT found no saddle, and its products relaxed straight back to the reactants. The path may rise further, so the barrier is a lower bound for it. Its own record lists doubts. ", "rev-vdW-DF2": 0.39, "r²SCAN+rVV10": 0.26, "optB88-vdW": 0.04, "RPBE": 4.25}, {"member": "H*, 14 in the cell, or 6.9 a nm²", "note": "Its own record lists doubts. ", "rev-vdW-DF2": -1.67, "r²SCAN+rVV10": -1.66, "optB88-vdW": -1.9, "RPBE": 1.11}, {"member": "Sc*, 21 in the cell, or 10.3 a nm²", "note": "Its own record lists doubts.", "rev-vdW-DF2": -6.82, "r²SCAN+rVV10": -6.88, "optB88-vdW": -7.07, "RPBE": -1.98}, {"member": "Al*, 31 in the cell, or 15.3 a nm²", "note": "On the lowest proposed path DFT couldn't converge this step's saddle, so the barrier is only an estimate, which may be too high or too low. Its own record lists doubts. ", "rev-vdW-DF2": -2.76, "r²SCAN+rVV10": -2.6, "optB88-vdW": -3.06, "RPBE": -0.27}]}]}